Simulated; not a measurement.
{"formula": "NiZnGe", "space_group": "F-43m", "property": "Bader charges", "method": {"name": "r²SCAN, with Bader's analysis of the density", "program": "our DFT code", "known_error": "In our tests on over 100 crystals, our DFT code's and VASP's mean charges of an element differed by 0.01 e in the median, and by about 0.3 e at most, in perchlorates, where our DFT code's match a calculation with all the electrons."}, "notes": ["A Bader charge is not an oxidation state: in a salt it's usually smaller, and in an alloy it also counts how the atoms share the space.", "Our own script averages the atoms' charges, and gives any maximum of the density on a bond between two like atoms of a non-metal or metalloid to those atoms.", "Electrons between the atoms, as in an electride, count as an atom's unless the density has a maximum there."], "caution": "The crystal's structure or ground state is in some doubt; see the notes after the results.", "structure": {"cell": {"a": 5.592}, "sites": [["Ni", "4a", 0, 0, 0], ["Zn", "4c", 0.25, 0.25, 0.25], ["Ge", "4d", 0.75, 0.75, 0.75]], "relaxed_in": "r²SCAN", "starting_structure": "a calculated one from the Open Quantum Materials Database"}, "values": {"mean_charges_e": {"Ni": -0.41, "Zn": 0.39, "Ge": 0.02}, "mean_basin_volumes_Å3": {"Ni": 13.3, "Zn": 12.9, "Ge": 17.5}}, "ground_state": {"method": "r²SCAN", "program": "our DFT code", "energy_above_hull_meV_per_atom": 49, "magnetic_order": "none"}, "notes_on_the_results": {"notes": ["The remaining notes are on the crystal's structure and ground state.", "Another structure of this formula, one built by analogy with a form of MgNiGe, in space group Pnma, lies 29 meV per atom below the crystal."]}, "run_times": {"this_property": ["Our DFT code, r²SCAN single point with Bader charges (3 atoms, 17×17×17 k-mesh): 6 s on 4 vCPUs (AMD EPYC)."]}}